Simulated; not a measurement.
{"formula": "C13H14N4O5", "space_group": "P-1", "property": "relaxed structure and formation energy", "method": {"name": "r²SCAN+rVV10", "program": "dft", "known_error": "On molecular and organic crystals with hydrogen in our tests, none with a Hubbard U, it put 14 formation energies 0.1 eV per atom below their measured enthalpies, and made volumes 5% too small, on average. Its competing phases and elements may have used any of our builds. Put on one zero, their energies agreed within 0.13 meV per atom in nine of ten, but about one magnetic run in fifty ended in another state."}, "notes": ["The hull is built from a list of measured and predicted phases of these elements, in the same method. Most of those were relaxed by a learned potential and then loosely by DFT, which in a few left the potential's cell as it was.", "The formation energy leaves out zero-point energy, which matters with so much hydrogen, and in our tests those of compounds rich in N–H bonds lay 0.06 to 0.19 eV per atom below their measured enthalpies.", "The cohesive energy is relative to free atoms, and not to free molecules.", "An organic compound can lie far above the hull and still keep, since its bonds change only over high barriers.", "The groups are judged by their atoms' distances, and leave out bonds to metals.", "A label such as C1 counts that element's sites, in the structure's order.", "The formation energy is relative to graphite, H₂ molecules, O₂ molecules and N₂ molecules.", "Our list of phases has no other structure of this formula, so none was compared.", "In a crystal of molecules, the gap in r²SCAN+rVV10 was typically 35 to 45% narrower than by G₀W₀ in our tests."], "structure": {"cell": {"a": 7.538, "b": 8.137, "c": 10.721, "alpha": 96.91, "beta": 91.55, "gamma": 102.66}, "sites": [["C", "2i", 0.0092, 0.3362, 0.2855], ["C", "2i", 0.0636, 0.9234, 0.8451], ["C", "2i", 0.0791, 0.588, 0.7962], ["C", "2i", 0.1555, 0.8578, 0.9313], ["C", "2i", 0.1615, 0.6832, 0.9111], ["C", "2i", 0.2269, 0.8971, 0.4466], ["C", "2i", 0.2612, 0.4378, 0.97], ["C", "2i", 0.2697, 0.7319, 0.4395], ["C", "2i", 0.2897, 0.0058, 0.5642], ["C", "2i", 0.3416, 0.7184, 0.1069], ["C", "2i", 0.3634, 0.6811, 0.5324], ["C", "2i", 0.3875, 0.9548, 0.6578], ["C", "2i", 0.4257, 0.7953, 0.6425], ["H", "2i", 0.0551, 0.0551, 0.8544], ["H", "2i", 0.0718, 0.4009, 0.375], ["H", "2i", 0.0843, 0.1131, 0.3224], ["H", "2i", 0.0898, 0.4582, 0.7691], ["H", "2i", 0.1292, 0.3537, 0.9403], ["H", "2i", 0.2242, 0.9412, 0.0126], ["H", "2i", 0.2238, 0.6481, 0.3531], ["H", "2i", 0.2552, 0.7902, 0.1599], ["H", "2i", 0.3122, 0.3987, 0.055], ["H", "2i", 0.3532, 0.425, 0.8944], ["H", "2i", 0.3882, 0.6372, 0.1678], ["H", "2i", 0.3888, 0.5545, 0.5237], ["H", "2i", 0.4343, 0.0406, 0.7428], ["H", "2i", 0.4597, 0.8084, 0.0785], ["O", "2i", 0.1404, 0.9338, 0.3563], ["O", "2i", 0.2013, 0.239, 0.503], ["O", "2i", 0.2723, 0.2416, 0.7001], ["O", "2i", 0.4232, 0.154, 0.1624], ["O", "2i", 0.4375, 0.3966, 0.2766], ["N", "2i", 0.0196, 0.1729, 0.2599], ["N", "2i", 0.2421, 0.6125, 0.997], ["N", "2i", 0.252, 0.1713, 0.5904], ["N", "2i", 0.4723, 0.2539, 0.2602]], "relaxed_in": "r²SCAN+rVV10", "before_relaxation": {"source": "a measured one from the Crystallography Open Database", "space_group": "P-1", "cell": {"a": 7.725, "b": 8.167, "c": 10.884, "alpha": 96.92, "beta": 92.63, "gamma": 101.62}, "sites": [["C", "2i", 0.0031, 0.3307, 0.2855], ["C", "2i", 0.0682, 0.9261, 0.8443], ["C", "2i", 0.0823, 0.5937, 0.7955], ["C", "2i", 0.1573, 0.8594, 0.9292], ["C", "2i", 0.1633, 0.6857, 0.9094], ["C", "2i", 0.2278, 0.898, 0.4482], ["C", "2i", 0.2556, 0.437, 0.9703], ["C", "2i", 0.2715, 0.7336, 0.4429], ["C", "2i", 0.2907, 0.0056, 0.5623], ["C", "2i", 0.3379, 0.7161, 0.1062], ["C", "2i", 0.3647, 0.6838, 0.5345], ["C", "2i", 0.3875, 0.9562, 0.6562], ["C", "2i", 0.4256, 0.7976, 0.6427], ["H", "2i", 0.059, 0.046, 0.8514], ["H", "2i", 0.062, 0.389, 0.3654], ["H", "2i", 0.071, 0.117, 0.3151], ["H", "2i", 0.089, 0.477, 0.7757], ["H", "2i", 0.139, 0.359, 0.9466], ["H", "2i", 0.215, 0.932, 0.0028], ["H", "2i", 0.234, 0.658, 0.3683], ["H", "2i", 0.261, 0.777, 0.1519], ["H", "2i", 0.311, 0.403, 0.049], ["H", "2i", 0.328, 0.419, 0.9047], ["H", "2i", 0.378, 0.637, 0.1576], ["H", "2i", 0.39, 0.571, 0.5307], ["H", "2i", 0.427, 0.031, 0.7309], ["H", "2i", 0.442, 0.801, 0.0821], ["O", "2i", 0.1405, 0.934, 0.3579], ["O", "2i", 0.2017, 0.2399, 0.5004], ["O", "2i", 0.2758, 0.2451, 0.6953], ["O", "2i", 0.4244, 0.1516, 0.1627], ["O", "2i", 0.4351, 0.3925, 0.2755], ["N", "2i", 0.0129, 0.1677, 0.2608], ["N", "2i", 0.2429, 0.6138, 0.9951], ["N", "2i", 0.2543, 0.1728, 0.5872], ["N", "2i", 0.4717, 0.2514, 0.2596]]}}, "values": {"formation_energy_eV_per_atom": -0.154, "energy_above_hull_meV_per_atom": 383, "cohesive_energy_eV_per_atom": 4.77, "band_gap_eV": 2.21, "gap_is_direct": true, "least_direct_gap_eV": 2.21, "density_g_per_cm3": 1.6, "volume_Å3_per_atom": 8.83, "magnetic_order": "none", "covalent_groups_of_non_metals_per_formula_unit": {"C7H11N2": 1, "C6H3N2O5": 1}, "dimensions_of_bonding": 0, "is_polar": false, "nearest_neighbours_Å": {"H–N": 1.04, "C–H": 1.08, "O–N": 1.23, "C–O": 1.25, "C–N": 1.34}, "neighbours": {"C1 and C2": "1 H at 1.08 Å, 1 N at 1.34 to 1.35 Å and 1 C at 1.37 Å (N–C–C 121 to 122°)", "C3, C4, C8, C11 and C12": "1 H at 1.08 Å and 2 C at 1.36 to 1.44 Å (C–C–C 119 to 124°)", "C5, C9 and C13": "1 N at 1.34 to 1.43 Å and 2 C at 1.38 to 1.45 Å", "C6": "1 O at 1.25 Å and 2 C at 1.44 and 1.45 Å", "C7 and C10": "3 H at 1.09 to 1.10 Å and 1 N at 1.45 to 1.46 Å", "H1, H2, H4, H5, H6, H7, H8, H9, H10, H11, H12, H13 and H14": "1 C at 1.08 to 1.10 Å", "H3": "1 N at 1.04 Å, facing 1 O at 1.68 Å (N–H···O 148°)", "O1": "1 C at 1.25 Å", "O2, O3, O4 and O5": "1 N at 1.23 to 1.24 Å", "N1": "1 H at 1.04 Å and 2 C at 1.34 and 1.35 Å (C–N–C 121°)", "N2": "3 C (1 at 1.34, 1 at 1.45 and 1 at 1.46 Å)", "N3 and N4": "2 O at 1.23 to 1.24 Å (122° apart) and 1 C at 1.43 Å"}, "lowest_mixture_of_other_formulas": [{"formula": "NH4CH2O2N", "space_group": "Ibam", "share_of_atoms": 0.458, "formation_energy_eV_per_atom": -0.731, "structure_is_from": "the Materials Project"}, {"formula": "C", "share_of_atoms": 0.306}, {"formula": "(NH4)2CO3·H2O", "space_group": "Pnma", "share_of_atoms": 0.236, "formation_energy_eV_per_atom": -0.855, "structure_is_from": "OQMD"}], "energy_above_that_mixture_meV_per_atom": 383}, "measured": ["Measured at 120 K: a = 7.725 Å, b = 8.167 Å, c = 10.884 Å, α = 96.92°, β = 92.63° and γ = 101.62° (Vembu et al., Acta Crystallographica E, 2003; COD 2202495). The relaxed volume is 4.5% smaller. In the measured cell, the relaxed fractional coordinates put every atom but H within 0.07 Å of its measured place, and every H within 0.23 Å. A measured place of H is often rough, above all where it was found with X-rays, which hardly see H and put it too near the atom that it is bonded to."], "notes_on_the_results": {"notes": ["DFT reaches this structure both by itself and after a learned potential has taken the relaxation's first steps. No distortion of lower symmetry was looked for, except any that an order of spins or orbitals brings, so the crystal may be unstable against one.", "The strongest bonds, judged by their lengths, form separate C₇H₁₁N₂ and C₆H₃O₅N₂ groups, and the shortest contact between those is H–O at 1.68 Å. Between atoms other than H it is O–N at 2.62 Å.", "No moments survive from a start with parallel spins.", "The band gap is direct, at a point near k = (0.06, 0.4, −0.01). The conduction bands are as low at a point near k = (0.11, −0.4, 0.51), to within 0.01 eV. Here k is in the reciprocal axes of the conventional cell."]}, "run_times": {"relaxation_and_ground_state": ["The learned potential PET-MAD, first guess at the structure, which DFT may not use (72 atoms): 34 s on 4 vCPUs (Intel Xeon).", "r²SCAN+rVV10 single point, 2 runs (72 atoms, 18 k-points, spin-polarised): 20 to 24 s each on 16 vCPUs.", "r²SCAN+rVV10 relaxation, 5 runs (72 atoms): from 17 s (18 k-points, 2 steps) to 52 s (18 k-points, 14 steps) on 16 vCPUs (AMD EPYC), summing to 2.4 min.", "r²SCAN+rVV10 single point with band energies, 3 runs (72 atoms, 18 k-points): from 8 s (bands at 15 k-points) to 44 s (bands at 95 k-points) on 16 vCPUs (AMD EPYC), summing to 71 s.", "Together these used 71 vCPU-minutes."]}}